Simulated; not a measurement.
{"formula": "SrCo(PO4)2", "space_group": "P-1", "property": "effective masses", "method": {"name": "r²SCAN+U without spin–orbit coupling or phonons, as the bare bands' conductivity masses, averaged over each edge's carriers at 300 K", "program": "The DFT code and BoltzTraP2 26.3.1"}, "notes": ["A carrier's mass is the harmonic mean over directions.", "The distance to the next band is the least at one k-point, among the states within 0.1 eV of the edge.", "The moments are held in their order, which a real crystal may have lost at 300 K. Another order, even of nearly the same energy, can halve or double a heavy mass.", "Values are capped at 50 mₑ. A heavier mass is only rough, and the interpolation's noise can make it far too light.", "These masses can depend strongly on the U, and with the same U two codes differed by a quarter in one of our tests. Real carriers in such a crystal may hop as small polarons, which are left out.", "Coordinates of k are in the reciprocal axes of the conventional cell.", "The remaining notes are on the crystal's structure and ground state.", "In our tests on oxides, the gap in r²SCAN with a U missed measured ones by 0.5 eV on average, and was about as often too wide as too narrow.", "r²SCAN+U can choose the wrong magnetic order, or give one to a crystal that really has none."], "caution": "Some of these results are doubtful; see the notes after them.", "values": {"electron_mass_mₑ": 5.2, "electron_masses_by_direction_mₑ": {"at 7° from [111]": 2.4, "at 19° from [1−1−1]": 6.6, "at 15° from [01−1]": "over 50"}, "electron_density_of_states_mass_mₑ": 6.9, "effective_density_of_conduction_states_at_300_K_per_cm3": 4.6e+20, "conduction_bottom_at": "zone-boundary point k = (0.5, −0.5, 0)", "distance_to_the_next_conduction_band_of_its_spin_eV": 0.6, "hole_mass_mₑ": 8.0, "hole_masses_by_direction_mₑ": {"at 10° from the normal to the bc plane": 4.2, "at 20° from the normal to the ac plane": 12, "at 17° from c": 20}, "hole_density_of_states_mass_mₑ": 6.5, "effective_density_of_valence_states_at_300_K_per_cm3": 4.1e+20, "valence_top_at": "Γ", "distance_to_the_next_valence_band_of_its_spin_eV": 0.14}, "structure": {"cell": {"a": 5.95, "b": 6.933, "c": 8.757, "alpha": 109.56, "beta": 102.77, "gamma": 101.27}, "sites": [["Sr", "2i", 0.2341, 0.2192, 0.4391], ["Co", "2i", 0.1984, 0.821, 0.0413], ["P", "2i", 0.1047, 0.5872, 0.2746], ["P", "2i", 0.3489, 0.0332, 0.8031], ["O", "2i", 0.0682, 0.3984, 0.1009], ["O", "2i", 0.1078, 0.45, 0.663], ["O", "2i", 0.1386, 0.7968, 0.2388], ["O", "2i", 0.1518, 0.9406, 0.8721], ["O", "2i", 0.2228, 0.012, 0.6276], ["O", "2i", 0.3363, 0.5875, 0.3905], ["O", "2i", 0.4487, 0.083, 0.1948], ["O", "2i", 0.4876, 0.7396, 0.0674]], "relaxed_in": "r²SCAN+U (U = 2.3 eV on Co)", "starting_structure": "a calculated one from the Alexandria database"}, "ground_state": {"method": "r²SCAN+U", "program": "dft", "energy_above_hull_meV_per_atom": 161, "magnetic_order": "antiferromagnetic"}, "notes_on_the_results": {"notes": ["Electrons, whose edge lies at the zone-boundary point k = (0.5, −0.5, 0): 2.40 mₑ at 7° from [111], 6.56 at 19° from [1−1−1] and 84 at 15° from [01−1], with a harmonic mean of 5.16. Their density-of-states mass, with all bands and valleys, is 6.93 mₑ. At the edge's own wavevector, the next band of its spin lies 0.71 eV higher. Among the states within 0.1 eV of the edge, that vertical distance falls to about 0.60 eV.", "The gap of these bands, 0.42 eV, is well under HSE06's, 0.97, but HSE06 can overstate the gaps of such compounds, so either may be the nearer.", "The real crystal may be a metal, without these band edges."], "on_the_method": {"known_error": "We have no test on magnets or on bands as narrow as its electrons' and holes', whose masses depend strongly on the functional and the U, and whose real carriers often hop as small polarons."}}, "run_times": {"this_property": ["r²SCAN+U single point with band energies, 5 runs (24 atoms, 140 k-points, spin-polarised): from 47 s (bands at 1 k-point) to 3.1 min (bands at 320 k-points) on 16 vCPUs (AMD EPYC), summing to 9.7 min.", "BoltzTraP2, band interpolation and Boltzmann transport (24 atoms, 10 bands, 370 irreducible k-points): 8 s on 4 vCPUs (AMD EPYC).", "Together these used 2.6 vCPU-hours."]}}